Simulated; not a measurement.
{"material": "amorphous Ta₆₀Ba₂₀La₁₀Si₁₀ oxide", "nominal_atomic_percent": {"Ba": 6.56, "La": 3.28, "O": 67.21, "Si": 3.28, "Ta": 19.67}, "how_its_cells_were_made": "The learned potential PET-MAD-S 1.6 cooled 6 melts of about 98 atoms (starting temperature 3900 to 4500 K) at 86 to 99 K/ps, with its pressure corrected to DFT's, to 45% of their starting temperature, and then to 300 K in a few ps. VASP, in r²SCAN+rVV10 without spin, then relaxed each glass's atoms and volume at 0 K. Springs kept the hot anions from pairing. So fast a quench leaves more disorder than a real glass has, and the composition may really crystallise or unmix.", "cell": "Number 2 of 6. One cell's values scatter about the glass's.", "atoms_in_the_cell": {"Ba": 6, "La": 4, "O": 68, "Si": 3, "Ta": 20}, "structure": {"method": "A learned potential's quench, last relaxed in r²SCAN+rVV10 by our DFT code.", "cubic_cell_side_angstrom": 11.366, "positions_angstrom": {"Ba": [[1.38, 3.86, 7.08], [10.85, 9.09, 4.08], [4.27, 1.08, 4.85], [8.12, 2.11, 8.49], [1.29, 7.21, 0.23], [6.32, 9.25, 3.17]], "La": [[10.07, 9.3, 9.36], [3.09, 3.6, 2.13], [6.97, 10.44, 6.81], [8.84, 6.48, 1.81]], "O": [[6.58, 8.2, 0.77], [1.48, 8.74, 2.37], [6.92, 0.09, 4.56], [2.74, 8.56, 6.86], [7.08, 2.18, 3.01], [3.26, 1.26, 9.13], [6.73, 6.0, 2.67], [9.98, 1.55, 3.25], [2.24, 5.41, 3.3], [4.96, 9.83, 5.73], [9.42, 11.29, 5.33], [6.8, 11.18, 9.55], [11.07, 6.58, 2.66], [9.62, 0.01, 7.94], [6.05, 3.66, 1.29], [7.96, 8.64, 5.19], [11.1, 4.16, 4.5], [8.08, 9.08, 8.28], [8.04, 6.34, 7.31], [8.37, 2.57, 5.58], [7.87, 5.42, 0.13], [0.92, 0.32, 8.11], [3.78, 10.22, 2.52], [3.48, 4.2, 8.91], [8.17, 4.53, 9.23], [10.64, 7.12, 7.94], [1.91, 6.29, 8.21], [1.42, 4.49, 0.4], [3.37, 8.22, 4.17], [7.48, 2.73, 10.92], [1.0, 8.77, 9.16], [4.61, 9.85, 11.34], [3.57, 7.3, 10.06], [4.84, 3.89, 3.74], [3.66, 2.78, 6.69], [9.89, 4.46, 6.99], [0.77, 1.75, 2.14], [7.16, 4.86, 5.16], [4.19, 6.32, 6.87], [5.68, 7.16, 4.72], [10.5, 10.67, 1.66], [8.73, 7.05, 9.67], [8.63, 1.16, 1.1], [2.4, 0.26, 0.03], [5.09, 1.45, 0.0], [8.71, 4.19, 3.23], [2.09, 2.65, 4.29], [1.02, 2.75, 9.76], [11.2, 1.91, 6.03], [11.36, 9.52, 6.7], [10.36, 8.33, 0.27], [0.85, 0.01, 4.7], [8.83, 8.82, 2.37], [5.85, 5.99, 9.2], [6.35, 11.19, 1.27], [9.18, 6.33, 4.84], [3.92, 1.44, 2.32], [5.86, 3.34, 9.13], [5.97, 8.51, 9.83], [10.56, 2.98, 0.26], [6.14, 7.95, 7.03], [8.52, 10.01, 11.29], [3.79, 7.76, 1.59], [5.09, 5.64, 0.18], [5.74, 1.18, 7.34], [11.19, 0.52, 10.78], [0.81, 6.89, 5.53], [10.97, 4.91, 9.79]], "Si": [[9.56, 9.48, 1.09], [0.31, 3.83, 10.82], [3.01, 8.79, 2.68]], "Ta": [[9.58, 5.56, 8.56], [7.15, 7.46, 8.7], [4.29, 8.1, 5.83], [10.53, 1.23, 1.16], [0.51, 1.74, 4.14], [1.47, 0.91, 9.8], [8.37, 1.23, 4.31], [6.57, 4.49, 10.67], [6.79, 1.81, 1.03], [1.05, 7.9, 7.53], [4.54, 2.32, 8.23], [6.58, 10.08, 10.95], [3.81, 5.97, 8.65], [10.95, 0.04, 6.66], [9.13, 4.45, 5.07], [4.94, 7.51, 0.1], [7.34, 6.97, 5.59], [0.64, 5.8, 4.02], [4.04, 0.14, 0.95], [6.55, 4.27, 3.24]]}}, "density": {"method": "The volume that VASP's r²SCAN+rVV10 gave after the learned potential's quench.", "known_error": "It was 4% from the measured density (root mean square) in 45 oxide glasses and dense films.", "g_per_cm3": 6.98}, "thermal_conductivity": {"method": "Calculated by the harmonic theory of Allen and Feldman, in r²SCAN+rVV10 without spin, by our plane-wave PAW DFT code. That relaxed the cell's atoms again at its volume, to 0.003 eV/Å, and found its force constants by perturbation theory, at 500 eV and Γ. They were interpolated to 4×4×4 wavevectors, with the long-ranged forces of the Born charges. A mode's diffusivity sums its couplings to the others by the heat flux, and we gave that sum's delta function a Gaussian's standard deviation of 1 meV, which is four spacings of the lower half of the modes. The modes have Bose–Einstein statistics, and the structure is frozen at every temperature. Anharmonicity, the long free paths of sound waves, any electrons' heat and a film's interfaces are left out.", "known_error": "It usually reads low, and it failed its check on films. For about 55 bulk oxide glasses at room temperature, it gave a median 0.8 of the measured value, and 0.65 to 1.1 for eight in ten. About a quarter of those were measured as diffusivities, which we multiplied by our own heat capacities. For 19 oxide and nitride films the median was 0.8 too, but that range was 0.5 to 1.6, and it predicted the changes between one laboratory's films no better than assuming none. In–Zn and In–Ga–Zn oxides read 0.45 to 0.75, and no oxide of Hf or Zr could be checked. Other temperatures are nearly unchecked, and the cold values can be much lower still, as Si₃N₄'s was at 100 K.", "at_300_k_w_per_m_k": 0.593, "along_x_y_and_z_at_300_k_w_per_m_k": [0.601, 0.589, 0.59], "by_temperature_w_per_m_k": {"100 K": 0.332, "150 K": 0.43, "200 K": 0.502, "250 K": 0.554, "300 K": 0.593, "400 K": 0.644, "500 K": 0.674, "600 K": 0.693}}, "dielectric_response": {"method": "Perturbation theory in r²SCAN+rVV10 by our DFT code, on a shifted 2×2×2 mesh, with the ions' part from the harmonic modes at Γ. One soft mode can dominate that part in a cell.", "known_error": "These weren't themselves checked against measurements. In 356 oxide cells both constants were a median 2% above those of a method in VASP, whose static constant erred by about 25% against measured oxides. That one was 1.6 to 1.8 times too high for five of nine films with much La or Zr, and only 0.4 to 0.6 of the four highest measured constants, those of Nb₂O₅, SrTa₂O₆, LaLuO₃ and a bismuth borate.", "electronic_dielectric_constant": 3.94, "static_dielectric_constant": 21.8, "mean_born_charges_e": {"Ba": 2.87, "La": 4.37, "O": -2.35, "Si": 3.73, "Ta": 5.69}}, "run_times": ["r²SCAN+rVV10 relaxation, perturbation theory with a field and Allen–Feldman sums in our DFT code (101 atoms): 704 s on 16 vCPUs (AMD EPYC)."]}